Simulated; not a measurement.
{"formula": "Mn2CoRh", "space_group": "Imm2", "property": "plasma frequency and Fermi velocity", "method": {"name": "r²SCAN", "program": "The DFT code and BoltzTraP2 26.3.1", "known_error": "In our tests on 28 metals, its plasma frequencies missed the measured ones by 13% in the median and were mostly too high, most of all in the magnets Fe and FeSn, at 1.7 and 2.6 times the measured."}, "notes": ["BoltzTraP2 interpolated the bands from 815 irreducible k-points. The sums over the Fermi surface are at 300 K, without spin–orbit coupling. The plasma frequency is Drude's, unscreened. All electrons are taken to have one mean free path λ, which isn't calculated. Correlations that make electrons heavier are left out.", "These are the figures of the magnetic order that is given, and can change much with that order.", "The remaining notes are on the crystal's structure and ground state.", "r²SCAN puts the magnetic metals Cr, Fe and Co too low in energy beside many of their compounds, so one that has been made can seem unstable, most of all where that element is among its competing phases.", "r²SCAN can give a metal moments that are too large, or that the real one lacks, and can choose the wrong order.", "r²SCAN's large moments on Mn made several metals' volumes over 5% too large in our tests."], "values": {"plasma_frequency_eV": 3.15, "rms_fermi_velocity_1e5_m_per_s": 3.03, "resistivity_times_mean_free_path_1e-16_ohm_m2": 15.9, "lowest_plasma_frequency_eV": 2.02, "highest_plasma_frequency_eV": 3.84, "resistivity_times_mean_free_path_along_best_axis_1e-16_ohm_m2": 11.9, "resistivity_times_mean_free_path_along_worst_axis_1e-16_ohm_m2": 38.7}, "structure": {"cell": {"a": 3.095, "b": 4.103, "c": 8.315}, "sites": [["Mn", "2a", 0, 0, 0], ["Mn", "2b", 0, 0.5, 0.2421], ["Co", "2a", 0, 0, 0.5032], ["Rh", "2b", 0, 0.5, 0.7585]], "relaxed_in": "r²SCAN", "starting_structure": "a calculated one from the Alexandria database"}, "ground_state": {"method": "r²SCAN", "program": "dft", "energy_above_hull_meV_per_atom": 78, "magnetic_order": "antiferromagnetic"}, "notes_on_the_results": {"notes": ["The plasma frequency is 3.84 eV along b, 3.32 along a and 2.02 along c, with a root mean square of 3.15. On their own k-mesh, these sums have 0.55 states per eV and atom at the Fermi level.", "The resistivity times λ is 11.9 × 10⁻¹⁶ Ω m² along b, 12.7 along a and 38.7 along c, with a harmonic mean of 15.9.", "The remaining notes are on the crystal's structure and ground state.", "The crystal's relaxation began in space group I-4m2 with 4 atoms in the primitive cell, and didn't keep that symmetry."]}, "run_times": {"this_property": ["r²SCAN single point with band energies, 6 runs (8 atoms, 768 k-points, spin-polarised): from 12 s (bands at 130 k-points) to 44 s (bands at 407 k-points) on 16 vCPUs, summing to 3.0 min.", "BoltzTraP2, band interpolation and Boltzmann transport, 3 runs (8 atoms, 12 bands): from 5 s (130 irreducible k-points) to 8 s (815 irreducible k-points) on 4 vCPUs (AMD EPYC), summing to 19 s.", "Together these used 48 vCPU-minutes."]}}